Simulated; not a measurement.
{"property": "core-level binding energies and their shifts (XPS)", "surface": "hydroxylated monoclinic ZrO₂(-111), with 4.5 bridging OH per nm²", "species": "TiCl4 (titanium tetrachloride), adsorbed whole. Its Ti is bonded to 2 O of the surface; 2 of its Cl are each bonded to 1 Zr of the surface. It accepts 1 hydrogen bond. Within the slab 1 Zr–O bond opened.", "structure_from": "r²SCAN+rVV10 in our DFT code relaxed it, after a search with a learned potential. It's the lowest structure found in which the adsorbate stays whole, and its reactions, which may lead lower, weren't searched for. In that functional it lies at -2.87 eV from the clean slab and the free adsorbate.", "series": ["Core levels after adsorption of compounds of Ti on hydroxylated monoclinic ZrO₂(-111), with 4.5 bridging OH per nm², changing the ligands", "Core levels after adsorption of the compounds MCl4 on hydroxylated monoclinic ZrO₂(-111), with 4.5 bridging OH per nm², changing the central atom M", "Core levels after adsorption of TiCl4 on hydroxylated crystalline oxides, changing the oxide", "Core levels after adsorption of TiCl4 on monoclinic ZrO₂(-111), changing how the surface is ended"], "slab": "The slab was cut from the bulk crystal, with 3 trilayers, of which the lowest is held. Water was split on it, at places that were sought with the learned potential PET-MAD and ranked in r²SCAN+rVV10. Its back has the same ending, which is held too. Here its cell has 12 H, 78 O, 36 Zr, Ti and 4 Cl in all, on 1.33 nm², which makes 0.75 of the added species per nm². Every OH bridges two Zr, whereas half of those on the like face of HfO₂ are terminal, so the two differ in their sites as well as their cation.", "definition": "A binding energy is the energy that takes one electron out of that atom's core shell, with the other electrons relaxed and the nuclei held, as in the main line of an X-ray photoelectron spectrum (XPS). It counts from the clean face's vacuum level, with the substrate's own lines held where they are on the clean face, as spectra are aligned in practice. A measured spectrum counts from the sample's Fermi level, and so lies several eV lower, so it's the distances between the lines here, the substrate's included, that compare with one. A shift is this line less the other, so that a positive one is a higher binding energy. Its initial-state part is the change in the depth of the shell's Kohn–Sham level without a hole, and its final-state part is the rest, which is negative where the hole is better screened. Satellites, multiplets and vibrations are left out.", "method": "Plane-wave PAW DFT in VASP 6.6.1, in r²SCAN, HSE06 and PBEsol, all on that one structure, with a cutoff of 450 eV, real-space projectors, Gaussian smearing of 0.05 eV, the Γ point, and the Coulomb kernel cut off across the vacuum. The PAW files are H, O, Zr_sv, Ti_sv and Cl_GW. Each energy is the difference of two self-consistent total energies, with and without the hole (ΔSCF). The hole is spherical and has no spin, and the rest of the core is frozen. The runs have no spin. The electron leaves the slab. Our own classical correction turns the thin slab, with a hole in every cell, into a thick solid with one hole. It treats the hole as a charge in a layered dielectric (after Komsa and Pasquarello, Phys. Rev. Lett. 110, 095505, 2013), whose permittivity is the slab's own answer to a field in r²SCAN. With a hole the bands' fillings are held, with few or no empty bands, so VASP's warnings of too few bands and of their order are expected. The energy is minimised until a step gains under 3 meV, or for at most 16 steps (twice, if those still gain over 30), in PBEsol from the ground state's orbitals, and then in each other functional from the last one's. That aims at the state which grows out of the ground state, though where the hole pulls an empty level down, electrons can drift into it. Charges are Bader's, from critic2, and count the hole's own. They're only a rough guide to a shift, since a hole makes its atom's basin swell, and the border between two atoms of one element moves easily. So a species' gain of Bader electrons overstates what the hole draws from the slab, most of all where its atom is bonded to the surface. A bond here is a distance within about 0.4 Å of the sum of two covalent radii.", "scale": "The calculation gives only differences, so each functional is made to match one measured line of each element, which no shift depends on: Ti 2p3/2 at 453.8 eV from the Fermi level in titanium (as given by the X-Ray Data Booklet), with HSE06 made to match r²SCAN on TiCl4 gas instead; Cl 2p3/2 at 207.39 eV in HCl gas (as given by Beach, 1985); Zr 3d5/2 at 178.8 eV from the Fermi level in zirconium (as given by the X-Ray Data Booklet), with HSE06 made to match r²SCAN on ZrCl4 gas instead; O 1s at 539.9 eV in H2O gas (as given by Ozaki et al., 2016). ", "known_errors": "Our lab check was on OH, water and small molecules on oxides, half of them on TiO₂. r²SCAN missed 14 measured shifts between two lines of one element in one sample by 0.30 eV on average, or 11% of their mean size (HSE06 by 0.31 eV and PBEsol by 0.29 eV), and by 1.1 at most, and had the right sign in 14 of the 14 of 0.2 eV or more. It missed 4 distances between lines of unlike elements by 0.34 eV on average, or 0.16% (HSE06 by 0.26 eV and PBEsol by 0.53 eV), and by 0.5 at most. That met our own marks. It had no case like this one, with such a species on this sort of substrate, so these values' errors may be larger. A transition metal's own line in a compound is less sure: r²SCAN missed 6 measured shifts of Ti, Cr, Fe and Co between gases by 0.45 eV on average, or 18% (HSE06 by 0.30 eV). The scale of Ti and Zr is set in a metallic crystal, and carries over to other materials less well. On such scales r²SCAN's binding energies of gases were off from measurements by -0.1 to +0.1 eV for Sn, -1.2 to -0.3 eV for Ti, -1.1 to -0.3 eV for Cr, +0.3 to +0.4 eV for Fe and +0.2 to +0.9 eV for Co (at most 0.3%), and no other element was tested. A distance between such a line and another element's has that error too, and shifts between like compounds should be surer. On the molecules by which we chose the PAW files, r²SCAN's shifts differed on average from those of all-electron PySCF, whose whole core relaxes, by 0.09 eV for Ti (3%; 3 molecules; 0.10 eV in the final-state part alone), 0.09 eV for Cl (3%; 7 molecules; 0.03 eV in the final-state part alone), 0.05 eV for Zr (2%; 4 molecules; 0.05 eV in the final-state part alone) and 0.03 eV for O (2%; 8 molecules; 0.05 eV in the final-state part alone). In tests on a few insulators and semiconductors, a line moved by 0.03 eV on average and 0.16 at most with the holes twice as far apart, at the same coverage (21 holes, in PBEsol); by 0.03 eV on average and 0.10 at most with a thicker slab (9 holes, in PBEsol); by 0.01 eV on average and 0.08 at most with a finer k-mesh (15 holes, in PBEsol); by 0.03 eV on average and 0.13 at most with a cutoff of 600 eV and exact projectors (9 holes, in r²SCAN). Between our thin slabs of one compound, the distance of the substrate's own lines from each other varies by up to about 0.4 eV (0.7 in SrTiO₃). No shift of a surface species from a free molecule was checked against measurements, and such a one also has the error of the face's vacuum level. The lines are for this coverage, and include the field of the species in the other cells. In three PBEsol tests outside metals, a quarter of the coverage moved a line by 0.14 to 0.37 eV, or 14 to 27% of the species' change to the vacuum level. A line also depends on its structure: bonds 0.02 Å shorter moved one molecule's Hf 4f by 0.22 eV.", "substrate": {"about": "Its own lines are of a hole on one atom near the clean slab's middle, which is only 5 Å under its outermost atoms, moved by their initial-state shifts to the mean of that element's atoms there.", "binding_energy_eV": {"Zr 3d5/2": {"r²SCAN": 186.1, "HSE06": 186.12, "PBEsol": 185.78}, "O 1s": {"r²SCAN": 534.66, "HSE06": 534.63, "PBEsol": 534.83}}, "standard_deviation_of_those_atoms'_levels_in_r²SCAN_eV": {"Zr": 0.05, "O": 0.22}, "electronic_permittivity_in_the_slab's_middle_in_r²SCAN": 4.9, "change_of_the_vacuum_level_from_the_clean_face's_in_r²SCAN_eV": 1.01}, "lines": [{"line": "Ti 2p3/2", "atom": "Ti1", "which_is": "Ti in TiCl4, bonded to 4 Cl, and to 2 O of the surface", "atoms_like_it_with_itself": 1, "bond_lengths_ang": {"Cl": [2.26, 2.3, 2.34, 2.49], "surface O": [1.94, 1.98]}, "height_over_the_clean_face's_outermost_heavy_atom_ang": 1.2, "doubt": "Its energy was slow to settle, probably as electrons drifted into a level that the hole pulls down. So every functional's value may include some or all of that transfer, and a measured line may be split, or lie higher. ", "binding_energy_eV": {"r²SCAN": 462.75, "HSE06": 462.96, "PBEsol": 462.33}, "shifts": [{"from": "free TiCl4's Ti bonded to 4 Cl", "eV": {"r²SCAN": -2.21, "HSE06": -2.0, "PBEsol": -2.22}, "initial-state_part_in_r²SCAN_eV": -0.63, "final-state_part_in_r²SCAN_eV": -1.58}], "in_r²SCAN": {"bader_charge_without_and_with_the_hole_e": [2.16, 1.89], "species'_gain_of_bader_electrons_with_the_hole": 0.54, "correction_for_the_hole's_images_already_included_eV": 2.6}}, {"line": "Cl 2p3/2", "atom": "Cl2", "which_is": "Cl in TiCl4, bonded to Ti, and to Zr of the surface", "atoms_like_it_with_itself": 2, "bond_lengths_ang": {"Ti": [2.49], "surface Zr": [2.72]}, "height_over_the_clean_face's_outermost_heavy_atom_ang": 0.7, "binding_energy_eV": {"r²SCAN": 203.34, "HSE06": 203.39, "PBEsol": 203.35}, "shifts": [{"from": "free TiCl4's Cl bonded to Ti", "eV": {"r²SCAN": -2.69, "HSE06": -2.68, "PBEsol": -2.68}, "initial-state_part_in_r²SCAN_eV": -1.45, "final-state_part_in_r²SCAN_eV": -1.24}], "in_r²SCAN": {"bader_charge_without_and_with_the_hole_e": [-0.69, -0.01], "species'_gain_of_bader_electrons_with_the_hole": 0.19, "range_of_the_like_atoms'_initial-state_shifts_from_this_one_eV": [0.0, 0.07], "correction_for_the_hole's_images_already_included_eV": 2.54}}, {"line": "Cl 2p3/2", "atom": "Cl3", "which_is": "Cl in TiCl4, bonded to Ti", "atoms_like_it_with_itself": 2, "bond_lengths_ang": {"Ti": [2.26]}, "height_over_the_clean_face's_outermost_heavy_atom_ang": 3.4, "binding_energy_eV": {"r²SCAN": 202.84, "HSE06": 202.9, "PBEsol": 202.9}, "shifts": [{"from": "free TiCl4's Cl bonded to Ti", "eV": {"r²SCAN": -3.19, "HSE06": -3.17, "PBEsol": -3.13}, "initial-state_part_in_r²SCAN_eV": -1.98, "final-state_part_in_r²SCAN_eV": -1.21}], "in_r²SCAN": {"bader_charge_without_and_with_the_hole_e": [-0.56, 0.08], "species'_gain_of_bader_electrons_with_the_hole": 0.27, "range_of_the_like_atoms'_initial-state_shifts_from_this_one_eV": [0.0, 0.25], "correction_for_the_hole's_images_already_included_eV": 2.84}}, {"line": "Zr 3d5/2", "atom": "Zr4", "which_is": "surface Zr bonded to 6 O, and to Cl of the species", "atoms_like_it_with_itself": 2, "bond_lengths_ang": {"O": [2.03, 2.07, 2.07, 2.14, 2.29, 2.29], "species Cl": [2.9]}, "height_over_the_clean_face's_outermost_heavy_atom_ang": -1.5, "binding_energy_eV": {"r²SCAN": 186.25, "HSE06": 186.28, "PBEsol": 185.92}, "shifts": [{"from": "the substrate's own line", "eV": {"r²SCAN": 0.15, "HSE06": 0.16, "PBEsol": 0.14}, "initial-state_part_in_r²SCAN_eV": 0.12, "final-state_part_in_r²SCAN_eV": 0.03}], "in_r²SCAN": {"bader_charge_without_and_with_the_hole_e": [2.63, 2.67], "range_of_the_like_atoms'_initial-state_shifts_from_this_one_eV": [0.0, 0.05], "correction_for_the_hole's_images_already_included_eV": 2.32}}, {"line": "O 1s", "atom": "O5", "which_is": "surface O bonded to 3 Zr, and to Ti of the species", "atoms_like_it_with_itself": 1, "bond_lengths_ang": {"Zr": [2.26, 2.29, 2.52], "species Ti": [1.94]}, "height_over_the_clean_face's_outermost_heavy_atom_ang": -0.7, "binding_energy_eV": {"r²SCAN": 535.0, "HSE06": 535.05, "PBEsol": 535.12}, "shifts": [{"from": "the substrate's own line", "eV": {"r²SCAN": 0.34, "HSE06": 0.41, "PBEsol": 0.29}, "initial-state_part_in_r²SCAN_eV": 0.54, "final-state_part_in_r²SCAN_eV": -0.2}], "in_r²SCAN": {"bader_charge_without_and_with_the_hole_e": [-1.3, -0.83], "correction_for_the_hole's_images_already_included_eV": 2.47}}, {"line": "O 1s", "atom": "O6", "which_is": "surface O bonded to H and Zr, and to Ti of the species", "atoms_like_it_with_itself": 1, "bond_lengths_ang": {"H": [0.96], "Zr": [2.17], "species Ti": [1.98]}, "height_over_the_clean_face's_outermost_heavy_atom_ang": 0.9, "binding_energy_eV": {"r²SCAN": 536.44, "HSE06": 536.47, "PBEsol": 536.46}, "shifts": [{"from": "the substrate's own line", "eV": {"r²SCAN": 1.78, "HSE06": 1.84, "PBEsol": 1.64}, "initial-state_part_in_r²SCAN_eV": 0.91, "final-state_part_in_r²SCAN_eV": 0.87}], "in_r²SCAN": {"bader_charge_without_and_with_the_hole_e": [-1.26, -0.81], "correction_for_the_hole's_images_already_included_eV": 2.57}}], "agreement_of_the_functionals": {"shifts_whose_sign_they_agree_on": 6, "shifts_whose_sign_they_disagree_on": 0, "their_mean_span": "0.11 eV, or 6% of the shifts' mean size"}, "clean_face's_top_atoms'_binding_energies_in_r²SCAN_eV": ["O bonded to H and 2 Zr, 0.0 Å deep: 535.68", "O bonded to H and 2 Zr, 0.3 Å deep: 536.22", "Zr bonded to 7 O, 1.2 Å deep: 186.55", "O bonded to 3 Zr, 1.2 Å deep: 534.07", "Zr bonded to 6 O, 1.7 Å deep: 185.88", "O bonded to 4 Zr, 2.6 Å deep: 534.58", "Zr bonded to 7 O, 2.0 Å deep: 186.24", "O bonded to 3 Zr, 1.8 Å deep: 534.34", "O bonded to 3 Zr, 2.8 Å deep: 534.17"], "structure": {"about": "In Å, with z along the outward normal. The atoms with lines are numbered, and the rest of the species and the slab's nearest atoms follow.", "cell_ang": [[11.97, 0.0, 0.0], [-4.981, 11.115, 0.0], [0.0, 0.0, 24.0]], "atoms": ["Ti1 0.00 0.00 0.00", "Cl2 -1.97 1.46 -0.47", "Cl3 0.26 0.56 2.18", "Zr4 0.77 -2.14 -2.76", "O5 0.10 -0.11 -1.94", "O6 0.96 1.70 -0.35", "Cl 1.65 -1.66 -0.04", "Cl -1.59 -1.59 0.47", "H 0.81 2.40 0.30", "O 0.71 -2.51 -4.76", "H -2.96 -2.35 -0.88", "O 2.72 -1.51 -3.06", "O -0.52 -3.64 -2.15", "O 1.97 -3.90 -2.48", "Zr 1.33 2.02 -2.46", "Zr -1.85 0.39 -2.96", "O -1.31 -1.58 -3.53", "H 3.10 0.79 -0.68", "O 3.05 0.93 -1.63", "H 2.15 -7.09 -0.75", "O -0.47 1.92 -3.69", "H 4.29 -1.58 -0.78", "O 0.19 3.82 -2.13", "O -2.94 2.20 -3.17", "O -3.49 -2.83 -1.54", "O -3.71 -0.21 -2.54", "O 2.28 1.11 -4.04", "O 2.69 3.56 -2.47", "Zr 3.91 -3.31 -2.94", "O 2.20 -6.50 -1.52", "O 4.78 -2.25 -1.26", "Zr 0.48 -5.54 -2.47"]}, "run_times": ["the ground state of a slab in VASP, in PBEsol and then r²SCAN and then HSE06, with its answer to a field (131 atoms): 3,884 s on 16 vCPUs (Intel Xeon).", "a core hole of a slab in VASP, in PBEsol and then r²SCAN and then HSE06, 6 runs (131 atoms): 1,829 to 3,162 s each on 16 vCPUs (AMD EPYC)."]}